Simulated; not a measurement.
{"formula": "K2IrF6", "space_group": "P-3m1", "property": "dielectric response", "method": {"name": "r²SCAN finite displacements for the vibrations and the Born charges, by forces and Berry phases, and HSE06 perturbation theory for the electronic permittivity, at 0 K, in its magnetic order and averaged over that order's domains", "program": "dft", "known_error": "In our tests of this method on magnetic insulators in which HSE06 gave a value, most of them with a U, the electronic permittivity was typically 5% from the measured one (12 crystals, whose mean errors reached 10%), and the static one typically 7% (15, many measured at room temperature, whose mean errors reached 21%), but no tested crystal had a moment on a 4d or 5d metal."}, "notes": ["Perturbation theory here doesn't take r²SCAN with spin, so the electronic permittivity is HSE06's, on the same structure.", "The indices and the reflectance, at normal incidence, hold well below the gap and above the vibrations, and the polarisability is by Clausius and Mossotti's relation. A single permittivity is a mean over directions, and the single index and the reflectance follow from the mean electronic permittivity. The principal indices are listed lowest first, and the birefringence is their spread.", "Tensors have x along a and y in the plane of a and b, and a Born tensor is that of the atom at its site's listed position, with a row for each direction of the field.", "The listed frequencies are harmonic, at Γ and transverse, with each degenerate set given once. Stability away from Γ wasn't calculated.", "The values leave out spin–orbit coupling.", "The remaining notes are on the crystal's structure and ground state.", "With spin–orbit coupling a gap in r²SCAN is usually too narrow, so it needn't be nearer the real one than the gap without.", "The magnetic orders were compared without spin–orbit coupling, which is strong on Ir, and can change which is lowest.", "r²SCAN can choose the wrong magnetic order, or give one to a crystal that really has none."], "caution": "Some of these results are doubtful; see the notes after them.", "values": {"static_permittivity": 6.2, "electronic_permittivity": 2.28, "ionic_permittivity": 3.92, "refractive_index": 1.51, "principal_refractive_indices": [1.488, 1.519, 1.519], "birefringence": 0.032, "reflectance_below_the_gap": 0.041, "electronic_polarisability_Å3_per_formula_unit": 9.41, "static_permittivity_tensor": [[6.25, 0, 0], [0, 6.25, 0], [0, 0, 6.08]], "electronic_permittivity_tensor": [[2.31, 0, 0], [0, 2.31, 0], [0, 0, 2.21]], "born_charges_e": [{"site": "K", "mean": 1.27, "tensor": [[1.29, 0, 0], [0, 1.29, 0], [0, 0, 1.22]]}, {"site": "Ir", "mean": 3.14, "tensor": [[3.22, 0, 0], [0, 3.22, 0], [0, 0, 2.99]]}, {"site": "F", "mean": -0.95, "tensor": [[-1.19, 0.39, 0.42], [0.39, -0.74, -0.24], [0.46, -0.27, -0.91]]}], "infrared_active_frequencies_cm-1": [101, 114, 225, 225, 266, 558, 561], "permittivity_that_each_adds": [1.03, 2.2, 0.03, 0.13, 0.09, 0.31, 0.13], "other_optical_frequencies_cm-1": [53, 70, 110, 119, 203, 230, 263, 340, 609], "highest_polar_longitudinal_frequency_cm-1": 616}, "structure": {"cell": {"a": 5.766, "c": 4.583}, "sites": [["K", "2d", "1/3", "2/3", 0.2863], ["Ir", "1a", 0, 0, 0], ["F", "6i", 0.1637, 0.8363, 0.7693]], "relaxed_in": "r²SCAN", "starting_structure": "a measured one from the Crystallography Open Database"}, "ground_state": {"method": "r²SCAN", "program": "dft", "energy_above_hull_meV_per_atom": 0, "magnetic_order": "antiferromagnetic"}, "notes_on_the_results": {"notes": ["Of the 3.92 that the ions add to the mean permittivity, 2.20 comes from the vibration at 114 cm⁻¹ (kinetic energy 79% K and 13% Ir) and 1.03 from that at 101 cm⁻¹ (79% K and 15% Ir). The polar vibrations' mean frequency, weighted by what each adds and taken over inverse squares, is 119 cm⁻¹.", "The lowest optical vibration's kinetic energy is 100% F, and the highest one's 100% F.", "Where the gap without exact exchange is narrow or closed, as it is here, HSE06's electronic permittivity can be far off.", "The structure's symmetry forbids piezoelectricity.", "For comparison, the crystal was relaxed again and calculated wholly in PBEsol, with a U of 2.5 eV on Ir. Its volume there is 1.6% larger. Its gap on the k-mesh is then 1.01 eV. That gives a mean electronic permittivity of 2.46 and a static one of 8.06, with the lowest vibration at 34 cm⁻¹. That relaxation, and any run in PBEsol with phonons or Berry phases, count in this record's times, but not in its values.", "The remaining notes are on the crystal's structure and ground state.", "Learned potentials relaxed some other structures of this formula and put them higher, and DFT didn't calculate them, so one may still be lower.", "Without a U, the gap in r²SCAN of a compound with moments on an open d shell can be several times too narrow.", "Spin–orbit coupling takes the ground state's largest spin moment from 0.52 to 0.26 μB."]}, "run_times": {"this_property": ["r²SCAN finite-difference Γ-point phonons with their ground state (18 atoms, 160 k-points, spin-polarised): 33 min on 16 vCPUs (AMD EPYC).", "r²SCAN single point with Berry-phase polarisation, 17 runs (18 atoms, 7×7×7 k-mesh, spin-polarised): 21 s to 1.7 min each on 16 vCPUs (AMD EPYC), summing to 20 min.", "HSE06 single point (18 atoms, 36 k-points, spin-polarised): 33 s on 16 vCPUs (AMD EPYC).", "HSE06 DFPT permittivity and Born charges with their ground state (18 atoms, 36 k-points, further k-points of its own for the field's response, spin-polarised): 4.2 min on 32 vCPUs (AMD EPYC).", "PBEsol+U single point, 4 runs (18 atoms, spin-polarised): from 9 s (24 k-points, light settings) to 16 s (45 k-points) on 4 vCPUs (AMD EPYC), summing to 50 s.", "PBEsol+U single point (18 atoms, 160 k-points, spin-polarised): 12 s on 16 vCPUs (AMD EPYC).", "PBEsol+U search for the lowest filling of the orbitals, 2 runs (18 atoms, 16 k-points, spin-polarised, light settings): 7 to 57 s each on 4 vCPUs (AMD EPYC).", "PBEsol+U relaxation (18 atoms, 45 k-points, spin-polarised, 6 steps): 14 s on 16 vCPUs (Intel Xeon).", "PBEsol+U single point with band energies, 2 runs (18 atoms, 160 k-points, spin-polarised): 14 s (bands at 27 k-points) and 22 s (bands at 83 k-points) on 16 vCPUs (AMD EPYC).", "PBEsol+U DFPT Γ-point phonons, permittivity and Born charges with their ground state (18 atoms, 96 k-points, further k-points of its own for the field's response, spin-polarised): 3.3 min on 16 vCPUs (AMD EPYC).", "Together these used 18 vCPU-hours."]}}